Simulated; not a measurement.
{"formula": "Hf3GeO8", "space_group": "I-42m", "property": "spin–orbit splittings at the band edges", "method": {"name": "r²SCAN with spin–orbit coupling", "program": "dft", "known_error": "In our tests on 11 semiconductors with no atom heavier than tellurium, r²SCAN's split-off energies were typically 5% under the measured ones (in Carrier and Wei, arXiv:cond-mat/0403409), while its gaps are usually too narrow, and its spin splittings have had only one test against measurement (Sakano et al., arXiv:1205.3005)."}, "notes": ["The bands, and so the gap, were made self-consistent with spin–orbit coupling, with no atom moved.", "Coordinates of k are in the reciprocal axes of the conventional cell.", "The remaining notes are on the crystal's structure and ground state.", "The gap in r²SCAN is typically 20 to 30% too narrow, by our tests."], "structure": {"cell": {"a": 4.984, "c": 10.441}, "sites": [["Hf", "2a", 0, 0, 0], ["Hf", "4d", 0, 0.5, 0.25], ["Ge", "2b", 0, 0, 0.5], ["O", "8i", 0.1966, 0.1966, 0.1599], ["O", "8i", 0.2148, 0.2148, 0.4113]], "relaxed_in": "r²SCAN", "starting_structure": "a calculated one from the Materials Project"}, "values": {"r²SCAN_gap_without_the_coupling_eV": 5.22, "r²SCAN_gap_with_the_coupling_eV": 5.18, "valence_top_at": "zone-boundary point k = (0, 0, 1)", "conduction_bottom_at": "near k = (0.52, 0, 0)", "valence_spin_splitting_meV": 0, "valence_spin_splitting_coefficient_α_eV_Å": "under 0.05", "conduction_spin_splitting_meV": 140}, "ground_state": {"method": "r²SCAN", "program": "dft", "energy_above_hull_meV_per_atom": 12, "magnetic_order": "none"}, "notes_on_the_results": {"notes": ["Without the coupling, neither edge is a threefold level that lies clear of the other bands, so no split-off energy is given.", "Spins at the valence edge: the band's two branches lie within 1 meV of each other. Near the zone-boundary point k = (0, 0, 1) they have no splitting that is linear in k, or one with a coefficient under 0.05 eV Å.", "Spins at the conduction edge: the band's two branches lie 141 meV apart. The edge is a valley away from the k-points at which time reversal makes them meet, so it has no Rashba coefficient. Of such points the band comes nearest to the edge at the zone-boundary point k = (0.5, 0.5, 0), 23 meV higher, near which its branches part by 2αk, with α of 0.10 eV Å along [1 −1 0] and next to nothing across it."]}, "run_times": {"this_property": ["r²SCAN+SOC single point with band energies (12 atoms, 75 k-points, with a search for the band edges): 79 s on 16 vCPUs (Intel Xeon)."]}}